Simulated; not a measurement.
{"formula": "Fr2NaInBi2", "space_group": "Ibam", "property": "orbital make-up of the electronic states", "method": {"name": "r²SCAN+rVV10, with Löwdin's projections of the states", "program": "our DFT code", "known_error": "In our tests on 61 crystals, our DFT code and VASP agreed within 0.05 eV on a centre and 1 point on a share nine times in ten, but another choice of orbitals often changes a share by 10 to 60% of itself, and typically moves a centre by 0.1 eV, or by 0.3 for an early metal's d and 0.7 for a metal's p."}, "notes": ["Our DFT code projects the states on free atoms' orbitals, made orthogonal by Löwdin's method, and our own script averages over energy, so counts and shares are approximate.", "A shell's centre is the mean energy of the middle 80% of its filled states, over all its element's atoms, and its marks are the means around their 10% and 90% points. Its count includes its share of the bonds, so a formally empty shell has one too.", "Energies are from the valence-band top, and states are counted down to −17 eV. A shell may have gaps between its marks, so its centre is a mean and needn't be a level. Weight in a distant band can pull a mark far out, and the centre too.", "The shares of the highest filled and the lowest empty state are means over any states that are degenerate with them. Those within 0.3 eV can differ, since a flatter band nearby can outweigh that state.", "These states are calculated without spin–orbit coupling, which would split Bi 6p and In 5p, and could mix or swap the make-up of the band edges.", "The remaining notes are on the crystal's structure and ground state.", "Nearly all the compounds of Fr from which the hull is built are copies of like elements' compounds, so a missing competing phase is likelier than usual.", "Without spin–orbit coupling, the gap in r²SCAN+rVV10 of a compound of Pb, Bi or Po can be far wider than the real one, as it is in PbTe and Bi₂Te₃.", "With spin–orbit coupling a gap in r²SCAN+rVV10 is usually too narrow, so it needn't be nearer the real one than the gap without."], "caution": "Some of these results are doubtful; see the notes after them.", "structure": {"cell": {"a": 7.53, "b": 17.727, "c": 7.481}, "sites": [["Fr", "8j", 0.2342, 0.1721, 0], ["Na", "4a", 0, 0, 0.25], ["In", "4b", 0.5, 0, 0.25], ["Bi", "8j", 0.22, 0.4063, 0]], "relaxed_in": "r²SCAN+rVV10", "starting_structure": "a guess, made by putting other elements into another crystal's structure, with its cell estimated from like compounds, by learned potentials and a fit to DFT's volumes"}, "values": {"filled_shells": {"In 5s": {"electrons_per_atom": 1.2, "centre_eV": -5.11, "lower_mark_eV": -9.2, "upper_mark_eV": -4.6}, "In 5p": {"electrons_per_atom": 1.9, "centre_eV": null, "lower_mark_eV": null, "upper_mark_eV": -1.1}, "Bi 6s": {"electrons_per_atom": 1.7, "centre_eV": -10.15, "lower_mark_eV": -10.8, "upper_mark_eV": -7.2}, "Bi 6p": {"electrons_per_atom": 4.1, "centre_eV": -1.3, "lower_mark_eV": -3.8, "upper_mark_eV": -0.3}}, "shares_within_0.3_eV_of_the_valence_band_top_percent": {"Bi 6p": 93, "In 5p": 1, "the rest": 6}, "shares_within_0.3_eV_of_the_conduction_band_bottom_percent": {"Bi 6p": 21, "Bi 6s": 18, "In 5s": 5, "the rest": 56}, "shares_of_the_highest_filled_state_percent": {"Bi 6p": 95, "the rest": 5}, "shares_of_the_lowest_empty_state_percent": {"Bi 6s": 21, "Bi 6p": 10, "In 5s": 4, "the rest": 65}}, "ground_state": {"method": "r²SCAN+rVV10", "program": "our DFT code", "energy_above_hull_meV_per_atom": 0, "magnetic_order": "none"}, "notes_on_the_results": {"notes": ["Part of In 5p lies far down, among the s bands, which pull its lower mark down to −10.3 eV, and can pull its centre too, which comes out at −3.41 eV, so neither is given as a value.", "At the conduction-band bottom the band is so light that few k-points lie near it, so the shares within 0.3 eV of it may be off by 10 points.", "The rest of the states lies in shells that aren't named, such as most elements' outer s, or in no orbital, as between the atoms. At the conduction-band bottom it is so large that the named shells are a poor description. Most metals' empty p shells aren't projected on, so their neighbours' counts and shares take in part of that weight."]}, "run_times": {"this_property": ["Our DFT code, r²SCAN+rVV10 single point with density of states (12 atoms, 5×5×5 k-mesh, 8×8×8 k-mesh for the density of states): 1.9 min on 16 vCPUs (Intel Xeon)."]}}